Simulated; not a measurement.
{"compound": "Cu4(C9H18N3)2(hmds)2", "formula": "C30H72Cu4N8Si4", "g_per_mol": 911.5, "ligands_with_charges_guessed_from_their_bond_lengths": {"C9H18N3": "CCN(CC)C(=[N-])N1CCCC1, bound by 1 N to 2 metal atoms", "hmds": "C[Si](C)(C)[N-][Si](C)(C)C, bound by 1 N to 2 metal atoms"}, "crystal": "The start is a measured structure (at 100 K, Scott D. Bunge and Jennifer L. Steele, 2009, doi:10.1021/ic802291u; COD 4301742). As it's used here, it's in P-1 and is made of molecules, with 1 C30H72Cu4N8Si4 in a primitive cell.", "method": "Plane-wave PAW DFT in VASP 6.6.1, at 520 eV, without spin–orbit coupling. rev-vdW-DF2 relaxed the crystal, with its cell and in its starting symmetry unless a mode at Γ proved clearly unstable, and the free molecule. r²SCAN-D4, r²SCAN+rVV10 and, in all but the dearest crystals, PBE0-D4 are single points on those structures. The compound is taken to stay this crystal and to evaporate whole: melting, other crystal forms, the loss of a ligand and decomposition weren't calculated, so a value doesn't show that it can be sublimed. Each molecule is in a cube that keeps it over 9 Å from its images, with a dipole correction. The crystal's k-mesh is 2×2×2 for its energies, in a primitive cell of 9.4×10.6×12.7 Å, and repeats over at least 10.5 Å for its relaxation. PBE0's exact exchange is cut off at 7 Å in both phases. No larger or smaller molecule was tried in the vapour. Its vibrations weren't calculated, so it has no vapour pressure, and the crystal's stability is untested.", "known_errors": ["In a check against measurements, rev-vdW-DF2 met our marks for enthalpies and temperatures, but missed our mark for changes between like compounds. They're mostly halides, carbonyls, cyclopentadienyls and β-diketonates, with no amide or alkoxide. Some vibrations, single points and gases' shapes were redone after its first scores.", "On 69 measured crystals the enthalpy's mean error was 13% in rev-vdW-DF2, 13% in r²SCAN-D4, 19% in r²SCAN+rVV10 and 11% in PBE0-D4, with biases of +8%, +3%, +17% and +3%. Part of that is the measurements', as two of one compound differ by 13% on average, in the 39 that have several. In rev-vdW-DF2 the change between 92 like pairs was off by 14 kJ/mol (81% of its mean size), with the right sign in 40 of the 53 changes of 10 kJ/mol or more.", "On 29, the kelvins at which a measured pressure is reached were off by 8%, 12%, 8% and 12%, in that order of methods, and the pressures by a mean 1.0, 1.6, 1.0 and 1.7 powers of ten. For the 16 metal-organics, hypothetical packings included, log10 of the calculated pressure over the measured one averaged +1.2, +1.9, +0.1 and +2.4, and 9 M(acac)3's entropies of sublimation were 12 to 20% too high, which r²SCAN+rVV10's high enthalpies offset.", "Hypothetical packings were off by 24% in 25 enthalpies and 15% in 6 temperatures, in rev-vdW-DF2. The worst temperature, ZrBr4's, was off by -44%.", "A second DFT program, our DFT code, repeated 44 early crystals' static energies on the same structures. It differed by a mean 1.5% in r²SCAN+rVV10, but was always lower in rev-vdW-DF2: by 4 to 7% for compounds with carbon, and by up to 18% for halides.", "In small crystals, 680 eV (six tested) or finer grids (five) moved the static energies by 0.6% at most. Another 3 Å on the least vacuum and the mesh's least repeat (eleven) moved them by up to 0.3%, or 2% in SbI3. A larger cell for the vibrations moved six crystals' entropies by up to 1.6%, and their lowest optical modes by up to 7%, but in 39 whose first cell had forces of over 0.04 eV/Å it moved the entropy by up to 6%, and in 17 of those a low mode by 10 to 58%. ", "For a random 30 early molecules of over 35 atoms, a longer search of the gas's shapes, from another seed, gained at most 0.6 kJ/mol (0.3% of the static energy). "], "spin": {"net_unpaired_electrons": "0", "about": "No other spin of the crystal's own molecule was calculated."}, "sublimation": [{"change": "Cu4(C9H18N3)2(hmds)2, crystal → Cu4(C9H18N3)2(hmds)2, gas", "static_energy_kJ_per_mol": {"rev-vdW-DF2": 227.9, "r²SCAN-D4": 200.7, "r²SCAN+rVV10": 230.8, "PBE0-D4": 195.2, "range": "35.6 kJ/mol, 17% of their mean size"}, "enthalpy_at_298_K_kJ_per_mol_guessed_as_2RT_less": {"rev-vdW-DF2": 222.9, "r²SCAN-D4": 195.8, "r²SCAN+rVV10": 225.8, "PBE0-D4": 190.3, "range": "35.5 kJ/mol, 17% of their mean size"}}], "parts_of_the_first_static_energy_kJ_per_mol": {"parting_the_rigid_molecules_in_rev-vdW-DF2": 238.5, "their_relaxing_in_the_gas_in_rev-vdW-DF2": -10.7, "the_D4_term_of_r²SCAN-D4": 143.5, "the_D4_term_of_PBE0-D4": 222.5}, "in_rev-vdW-DF2": {"mean_bonds_Å": {"measured": {"Cu–N": 1.882, "Cu to Cu (bridged, and perhaps no bond)": 2.723}, "relaxed_crystal": {"Cu–N": 1.874, "Cu to Cu (bridged, and perhaps no bond)": 2.702}, "gas": {"Cu–N": 1.874, "Cu to Cu (bridged, and perhaps no bond)": 2.679}}, "crystal": {"density_g_per_cm3": 1.404, "short_contacts_between_molecules_Å": {"H···H": 2.16, "C···H": 2.9, "C···C": 3.65}, "space_group": "P-1", "hall_symbol": "-P 1", "cell_Å_and_degrees": [9.431, 10.606, 12.614, 67.508, 68.74, 75.893], "fractional_sites": "Cu 0.4188 0.0191 0.6550; Cu 0.4135 0.1862 0.4337; Si 0.6781 0.8651 0.7455; Si 0.3825 0.7268 0.8229; N 0.1774 0.2674 0.7575; N 0.2502 0.4306 0.5690; N 0.3380 0.1970 0.5869; N 0.5169 0.8402 0.7191; C 0.2612 0.2921 0.6339; C 0.0079 0.1041 0.7857; C 0.1034 0.3733 0.9190; C 0.1274 0.1317 0.8266; C 0.2327 0.3242 0.8231; C 0.3376 0.4845 0.4426; C 0.1219 0.5320 0.6057; C 0.2898 0.6400 0.4110; C 0.1209 0.6487 0.4874; C 0.8026 0.9770 0.6029; C 0.6212 0.9507 0.8638; C 0.7978 0.6957 0.7949; C 0.4676 0.5405 0.8524; C 0.3025 0.7555 0.9737; C 0.2215 0.7505 0.7596; H 0.9063 0.1817 0.7938; H 0.9707 0.0019 0.8420; H 0.0551 0.1061 0.6915; H 0.1487 0.4236 0.9598; H 0.0453 0.2877 0.9925; H 0.0170 0.4475 0.8796; H 0.0778 0.1275 0.9214; H 0.2274 0.0500 0.8224; H 0.2963 0.4102 0.7569; H 0.3167 0.2458 0.8647; H 0.3065 0.4420 0.3870; H 0.4618 0.4542 0.4300; H 0.1413 0.5701 0.6689; H 0.0145 0.4845 0.6524; H 0.3071 0.6916 0.3138; H 0.3577 0.6863 0.4388; H 0.0754 0.7490 0.5011; H 0.0491 0.6292 0.4442; H 0.9008 0.9961 0.6203; H 0.8485 0.9280 0.5322; H 0.7385 0.0771 0.5667; H 0.5463 0.8923 0.9504; H 0.7239 0.9624 0.8801; H 0.5593 0.0544 0.8342; H 0.8214 0.6373 0.7331; H 0.9084 0.7136 0.7944; H 0.7411 0.6310 0.8864; H 0.5782 0.5206 0.8702; H 0.3888 0.4753 0.9321; H 0.4851 0.5057 0.7764; H 0.2517 0.8625 0.9666; H 0.2125 0.6882 0.0336; H 0.3916 0.7297 0.0186; H 0.2673 0.7356 0.6707; H 0.1411 0.6742 0.8199; H 0.1565 0.8539 0.7473"}, "gas": {"Cu4(C9H18N3)2(hmds)2": {"search": "The learned potential OrbMol-v2 relaxed 56 shaken starts, with any groups turned, and no other isomer tried. DFT relaxed the shape that it has in the crystal's start, and the potential's lowest. The second ended lower, by 5.2 kJ/mol.", "ligand_atoms_at_bonding_distance": "Cu has 2 N (×4)", "dipole_D": 0.28, "structure_Å": "Cu 1.147 -0.919 -1.057; Cu 0.493 1.712 -0.756; Cu -0.516 -1.684 0.820; Cu -1.174 0.943 1.138; Si -0.607 -3.103 -1.821; Si 1.726 -3.637 0.196; Si 0.458 3.225 1.844; Si -1.854 3.577 -0.233; N 2.172 2.014 -3.731; N -2.044 -2.057 3.831; N 3.538 0.246 -3.094; N -3.403 -0.235 3.364; N 1.615 0.700 -1.806; N -1.585 -0.673 1.925; N 0.471 -2.619 -0.505; N -0.564 2.644 0.521; C 2.393 0.970 -2.806; C -2.298 -0.964 2.966; C -0.174 1.555 -4.405; C 3.439 3.472 -5.325; C 0.277 -1.514 4.499; C -3.090 -3.996 2.615; C 0.817 2.551 -3.813; C 3.237 3.017 -3.882; C -0.669 -2.545 3.894; C -3.079 -3.102 3.860; C 4.065 -0.747 -2.158; C 4.030 0.008 -4.462; C -3.798 -0.064 4.774; C -3.974 0.812 2.519; C 5.201 -1.412 -2.937; C 4.666 -1.383 -4.375; C -4.421 1.336 4.801; C -5.047 1.447 3.405; C -2.031 -1.882 -1.988; C 0.305 -3.143 -3.476; C -1.335 -4.815 -1.509; C 1.025 -5.052 1.229; C 2.786 -4.448 -1.143; C 2.835 -2.596 1.306; C 1.948 2.094 2.066; C -0.483 3.254 3.483; C 1.086 4.970 1.502; C -1.205 4.973 -1.323; C -2.961 4.404 1.056; C -2.910 2.438 -1.298; H 0.129 1.265 -5.423; H -1.180 2.001 -4.455; H -0.233 0.648 -3.786; H 4.249 4.216 -5.380; H 2.532 3.941 -5.736; H 3.702 2.622 -5.972; H -0.044 -1.239 5.516; H 1.300 -1.919 4.554; H 0.306 -0.603 3.883; H -3.906 -4.732 2.680; H -3.240 -3.392 1.706; H -2.144 -4.548 2.502; H 0.862 3.451 -4.446; H 0.473 2.877 -2.807; H 4.166 2.580 -3.489; H 3.006 3.894 -3.240; H -0.684 -3.455 4.517; H -0.298 -2.843 2.889; H -2.921 -3.708 4.768; H -4.058 -2.612 3.965; H 3.278 -1.487 -1.897; H 4.382 -0.270 -1.216; H 4.789 0.760 -4.753; H 3.201 0.076 -5.183; H -4.544 -0.824 5.078; H -2.924 -0.177 5.432; H -3.194 1.555 2.245; H -4.360 0.389 1.576; H 5.423 -2.423 -2.569; H 6.123 -0.810 -2.863; H 5.441 -1.543 -5.138; H 3.892 -2.159 -4.502; H -5.143 1.462 5.621; H -3.631 2.097 4.918; H -5.279 2.480 3.106; H -5.980 0.861 3.359; H -2.657 -2.152 -2.856; H -2.675 -1.875 -1.093; H -1.667 -0.852 -2.140; H 1.162 -3.833 -3.463; H -0.377 -3.467 -4.280; H 0.683 -2.140 -3.738; H -1.841 -4.863 -0.531; H -2.080 -5.053 -2.287; H -0.569 -5.607 -1.535; H 0.378 -5.715 0.636; H 1.853 -5.663 1.628; H 0.438 -4.688 2.086; H 3.204 -3.715 -1.851; H 3.629 -4.985 -0.676; H 2.211 -5.186 -1.725; H 2.248 -2.099 2.096; H 3.598 -3.226 1.794; H 3.356 -1.806 0.740; H 2.538 2.418 2.941; H 2.609 2.108 1.185; H 1.640 1.048 2.233; H -1.394 3.869 3.431; H 0.157 3.666 4.282; H -0.780 2.234 3.782; H 1.798 5.273 2.288; H 0.273 5.714 1.490; H 1.610 5.024 0.534; H -0.590 5.686 -0.753; H -2.055 5.533 -1.749; H -0.597 4.601 -2.161; H -3.801 4.910 0.551; H -2.416 5.171 1.630; H -3.385 3.685 1.774; H -2.300 1.937 -2.067; H -3.703 3.009 -1.811; H -3.392 1.649 -0.697"}}}, "run_times": ["r²SCAN single point on a molecule, to choose its spin, in VASP (118 atoms): 176 s on 32 vCPUs (AMD EPYC).", "rev-vdW-DF2 relaxation of a crystal and its cell in VASP (118 atoms): 610 s on 16 vCPUs (AMD EPYC).", "single points on a crystal, up to r²SCAN+rVV10, in VASP (118 atoms): 1,080 s on 16 vCPUs (AMD EPYC).", "single points on a crystal, up to PBE0, in VASP (118 atoms): 6,385 s on 32 vCPUs (AMD EPYC).", "rev-vdW-DF2 single point on a molecule in its crystal's shape, in VASP (118 atoms): 371 s on 32 vCPUs (AMD EPYC).", "a search of a molecule's shapes, with the learned potential OrbMol-v2 (118 atoms): 1,073 s on 8 vCPUs (AMD EPYC).", "rev-vdW-DF2 relaxation of a molecule in VASP, 2 runs (118 atoms): 3,387 to 5,111 s each on 32 vCPUs (Intel Xeon).", "single points on a molecule, up to r²SCAN+rVV10, in VASP (118 atoms): 2,007 s on 32 vCPUs (AMD EPYC).", "single points on a molecule, up to PBE0, in VASP (118 atoms): 2,080 s on 32 vCPUs (AMD EPYC)."]}